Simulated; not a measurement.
{"formula": "Ti5FeSb2", "space_group": "I4/mcm", "property": "phonon-limited electrical resistivity", "method": {"name": "An attempt at harmonic phonons and their coupling to each spin's electrons by linear response in PBEsol, without spin–orbit coupling", "program": "dft", "known_error": "It leaves out magnons and disorder of the spins, and in our tests it gave 0.24 to 0.79 times the measured resistivities of seven magnets that are ordered at 300 K, and Fe's current a polarisation of 21%, against 77% measured in a film (arXiv:2412.20531)."}, "notes": ["It's in PBEsol since we don't run r²SCAN's linear response on magnets.", "The remaining notes are on the crystal's structure and ground state.", "r²SCAN puts the magnetic metals Cr, Fe and Co too low in energy beside many of their compounds, so one that has been made can seem unstable, most of all where that element is among its competing phases.", "r²SCAN can give a metal moments that are too large, or that the real one lacks, and can choose the wrong order."], "caution": "The crystal's structure or ground state is in some doubt; see the notes after the results.", "structure": {"cell": {"a": 10.438, "c": 5.104}, "sites": [["Ti", "4b", 0, 0.5, 0.25], ["Ti", "16k", 0.0725, 0.2064, 0], ["Fe", "4a", 0, 0, 0.25], ["Sb", "8h", 0.1636, 0.6636, 0]], "relaxed_in": "r²SCAN", "starting_structure": "a calculated one from the Materials Project"}, "values": {"resistivity_300K_microohm_cm": null}, "ground_state": {"method": "r²SCAN", "program": "dft", "energy_above_hull_meV_per_atom": 31, "magnetic_order": "ferromagnetic", "kind_of_order_is_decided_in_this_method": false}, "notes_on_the_results": {"notes": ["No value is given. PBEsol loses its moments, so the response would be of another state than the ground state's. Either state may be the real one.", "The remaining notes are on the crystal's structure and ground state.", "The magnetic order is undecided, since the lowest states are too close to rank with confidence."]}, "run_times": {"this_property": ["PBEsol single point (16 atoms, 45 k-points, spin-polarised): 14 s on 4 vCPUs (Intel Xeon Platinum 8124M).", "PBEsol relaxation (16 atoms, 160 k-points, spin-polarised, 8 steps): 1.9 min on 4 vCPUs (Intel Xeon Platinum 8488C).", "PBEsol single point, 2 runs (16 atoms, 320 k-points): 25 s and 44 s (spin-polarised) on 4 vCPUs.", "Together these used 13 vCPU-minutes."]}}